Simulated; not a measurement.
{"formula": "MgMnPt2", "space_group": "P4/mmm", "property": "altermagnetism and spin splitting", "method": {"name": "r²SCAN", "program": "dft", "known_error": "Its classing of a given order agreed with a second analysis for all 137 antiferromagnets in our tests, so it is as sure as the calculated order and structure."}, "notes": ["The values leave out spin–orbit coupling.", "The remaining notes are on the crystal's structure and ground state.", "r²SCAN can give a metal moments that are too large, or that the real one lacks, and can choose the wrong order."], "values": {"is_altermagnet": false, "largest_spin_moment_within_a_sphere_μB": 4.09}, "structure": {"cell": {"a": 4.134, "c": 3.542}, "sites": [["Mg", "1a", 0, 0, 0], ["Mn", "1c", 0.5, 0.5, 0], ["Pt", "2e", 0, 0.5, 0.5]], "relaxed_in": "r²SCAN", "starting_structure": "a calculated one from the Alexandria database"}, "ground_state": {"method": "r²SCAN", "program": "dft", "energy_above_hull_meV_per_atom": 24, "magnetic_order": "antiferromagnetic"}, "notes_on_the_results": {"notes": ["In the calculated order, spins are parallel out to 3.54 Å, and opposed in all of the Mn–Mn pairs at 4.13 Å and in all at 5.44 Å. The real crystal's pattern can be another.", "It isn't an altermagnet, since a translation takes one spin's atoms to the other's, which makes the two spins' bands the same at every k-point. None of the orders that were searched is one."]}}